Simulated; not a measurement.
{"formula": "SrB2O2(OH)4", "space_group": "C2/c", "property": "spin–orbit splittings at the band edges", "method": {"name": "r²SCAN with spin–orbit coupling", "program": "dft", "known_error": "In our tests on 11 semiconductors with no atom heavier than tellurium, r²SCAN's split-off energies were typically 5% under the measured ones (in Carrier and Wei, arXiv:cond-mat/0403409), while its gaps are usually too narrow, and its spin splittings have had only one test against measurement (Sakano et al., arXiv:1205.3005)."}, "notes": ["The bands, and so the gap, were made self-consistent with spin–orbit coupling, with no atom moved.", "The crystal has an inversion, which with time reversal keeps every level twofold, so no band's spins are split.", "Coordinates of k are in the reciprocal axes of the conventional cell.", "The remaining notes are on the crystal's structure and ground state.", "The gap in r²SCAN is typically 20 to 30% too narrow, by our tests."], "values": {"r²SCAN_gap_without_the_coupling_eV": 6.01, "r²SCAN_gap_with_the_coupling_eV": 6.01, "valence_top_at": "near k = (0.08, 0, 0.46)", "conduction_bottom_at": "Γ", "valence_spin_splitting_meV": 0, "valence_spin_splitting_coefficient_α_eV_Å": 0, "conduction_spin_splitting_meV": 0, "conduction_spin_splitting_coefficient_α_eV_Å": 0}, "structure": {"cell": {"a": 10.483, "b": 9.872, "c": 4.468, "beta": 90.76}, "sites": [["Sr", "4e", 0, 0.2084, 0.25], ["H", "8f", 0.1204, 0.476, 0.1185], ["H", "8f", 0.2053, 0.2729, 0.767], ["B", "8f", 0.2114, 0.0663, 0.6902], ["O", "8f", 0.146, 0.4199, 0.2898], ["O", "8f", 0.1481, 0.1965, 0.7808], ["O", "8f", 0.1707, 0.0435, 0.3811]], "relaxed_in": "r²SCAN", "starting_structure": "a guess, made by putting other elements into another crystal's structure, and relaxing or resizing it with learned potentials"}, "ground_state": {"method": "r²SCAN", "program": "dft", "energy_above_hull_meV_per_atom": 0, "magnetic_order": "none"}, "notes_on_the_results": {"notes": ["Without the coupling, neither edge is a threefold level that lies clear of the other bands, so no split-off energy is given."]}, "run_times": {"this_property": ["r²SCAN+SOC single point with band energies (26 atoms, 40 k-points, with a search for the band edges over many further k-points): 17 s on 16 vCPUs (Intel Xeon)."]}}